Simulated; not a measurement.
{"subject": "A step of wet etching: the In–Sb bond of InCl₂(H₂O)–SbH₂, attacked in water by Br₂, as an oxidant, with 3 further water molecules", "context": "The cluster is a free molecule that stands for one site of InSb, with no lattice to hold it. A metal starts with at most four neighbours here, fewer than it has in many solids, and so may react far more easily than its film. Its levels include its uptake of water, which is taken to be fast, so they aren't like for like with a nonmetal's. It can take up only the case's own few waters, which it shares with any second metal, so it may still have too few. The etchant is met in bromine water, and HBr with an oxidant. Clusters and etchants are crossed systematically, so this needn't be a workable etch, and one step's rate isn't a film's etch rate.", "cluster_smiles": "[OH2]->[In:1]([Cl])([Cl])[SbH2:2]", "etchant_smiles": "[Br:3][Br:4]", "numbered_atoms": "1 is the centre, 2 leaves it, and 3 or an atom like it attacks, and parts from 4. Protons on N, O, S and halogens are free to move, so the names are of the starting forms.", "total_charge": 0, "method": {"search": "A learned potential (OrbMol-v2), with a correction for the solvent that we fitted to DFT, searched at random for the complexes, intermediates and saddles, with protons passing directly or by way of the other molecules. It kept only paths on which the named etchant breaks the named bond, though a water may bind the centre too, and which leave the cluster's other bonds whole. So an attack by another of the molecules, on another bond or on a capping group may be faster. Most of that search ran on a quicker network that we taught to copy the potential, which then refined the lowest. A second search tried more of the waters on each metal, and other ways of sharing them and their protons, at the minima and saddles of the likelier paths, and a third did so again at those that then seemed to decide the barrier. DFT converged those that seemed clearly lower, and ωB97M-V chose among them. B3LYP-D4 binds each of a metal's ligands about 10 kJ/mol more weakly than ωB97M-V. That, and its liking for H₃O⁺, were then allowed for in choosing those forms, the paths and the side wells. All structures are closed shells, so no path by way of radicals, or of the solid's own electrons and holes, was searched.", "structures_and_vibrations": "B3LYP-D4 in PySCF, in a C-PCM continuum of water with SMD's radii (but at least 2 Å for metals), then converged the lowest candidates, followed each saddle downhill to both its ends by relaxations in short steps, and gave the vibrations, by differences of its forces. Its basis is def2-SVP on H to F, and def2-TZVP on heavier atoms without the main groups' f functions, with diffuse functions on N, chalcogens and halogens. Every structure, vibration and energy here is from DFT or beyond. ", "energies": "Final energies are single points by PySCF, in the def2-TZVPD basis with density fitting, in SMD's continuum of water at 25 °C, with SMD18's radii for Br and I and at least 2 Å for each metal. Elements past Kr have def2's scalar-relativistic core potentials, and there is no other relativity, no spin–orbit coupling and no counterpoise correction. The second continuum is C-PCM, with 1.2 times the van der Waals radii (1.32 Å for H, and at least 2.4 Å for metals) and no surface tensions. The values in a vacuum are on the same structures. There most ions with two or more negative charges don't bind their last electrons, which only the basis holds in. CCSD(T) is a composite estimate of its basis limit in a vacuum, with ωB97M-V's solvation energy added: Hartree–Fock in quadruple zeta, MP2's correlation extrapolated from triple and quadruple zeta (both by PySCF), and Psi4's DLPNO-CCSD(T) less its local MP2 in triple zeta, with its normal cut-offs, but for a tight one on pairs and looser ones on triples. The bases are jun-cc-pV(n+d)Z for H, B to F and Al to Cl, cc-pwCVnZ for the d block, and aug-cc-pwCVnZ less its highest diffuse shell for the heavier p block, with core potentials from Cu on. The d block's outer cores and the heavier p block's d shells are correlated, and other cores are frozen. On 14 small reactions of ours, the local approximation was 0.014 eV (0.6% of their mean size) from canonical CCSD(T) on average, and at most 0.04 eV (3%), and bound every complex a little too weakly.", "charges_and_bond_orders": "Charges, Wiberg's bond orders (both in intrinsic atomic orbitals) and frontier levels are ωB97M-V's in SMD. Atoms are numbered by their lines in that point's own structure, and angles are in degrees.", "free_energies": "A free energy adds to each method's energy the zero-point and thermal terms of a rigid rotor and harmonic oscillator, with Grimme's free-rotor entropy for soft modes, at 1 mol/L. Each state is the lowest arrangement that was found for it, with no symmetry number or entropy of conformers, so values are for one bond. Changes of conformer and of hydrogen bonds, the moves of protons away from an intermediate's centre or within the reactants' and products' complexes, and a metal's uptake of water are all taken to be fast.", "barriers_and_rates": "The barrier is the largest rise in free energy along the path, from the separate reactants, their complex, or any intermediate that is reached before that rise's top. B3LYP-D4, with estimated thermal terms, judges which minima off the path are so reached. But where such a minimum seemed deep enough to raise the barrier, and its way in lay within about 30 kJ/mol of that top, ωB97M-V at 25 °C settles it for all methods. Every method's barrier is along the path that is lowest by ωB97M-V, which needn't be its own lowest. Rates are Eyring's, with no tunnelling or recrossing. The continuum is that of pure water at 25 °C at every temperature, which is a rough stand-in for a hot or concentrated bath, and its own entropy is counted in the energy. Bringing molecules together costs a gas's entropy here, so a barrier from the separate reactants probably grows too fast with temperature, by roughly 15 kJ/mol in 100 K, and these rates give no reliable activation energy."}, "known_errors": "These calculations missed their check against measurements, in every method. On 31 measured rates of molecules in water, ωB97M-V's barriers are 13 kJ/mol (17%) off on average, which is over a hundredfold in rate. It orders 49 of 53 clearly different pairs of molecules' rates rightly, but its differences are about as far off as the measured ones are large. Against 19 etch rates of Si, Ge and their compounds, each taken as one site's barrier, it's 27 kJ/mol (30%) off, and orders only 16 of 21 clear pairs rightly, so it doesn't predict selectivities. Its 22 activation energies are 30 kJ/mol (51%) too low on average. No molecule tested an oxidation, fluoride's attack on Si, or any bond of Si or Ge but Si–O, and nothing tested HfO₂, ZrO₂, a low-k film or any III–V compound but AlN. For metals, ωB97M-V's barriers are 15 kJ/mol (29%) too low on average for eight exchanges on dissolved Al and Ga. Against nine etch rates of metals' oxides they are 44 (54%) too low, and order only 8 of 14 clear pairs rightly. The products' complex is the lowest oxidised form that was found, which may lie further steps beyond the last saddle. In our own tests, three new searches in place of the one, with an earlier and less thorough way of following them up, moved 102 barriers by 4 kJ/mol (6%) on average, 13 of them by over 10, and by at most 26. Converging and vibrating the structures again in a triple-zeta basis on every atom moved 21 smaller cases' barriers by 1.2 kJ/mol (1.4%) on average, and by at most 4. The forces leave out the grid's response. Adding it, on a finer grid, moved 34 structures' free energies by 0.3 kJ/mol on average (0.4% of a typical barrier), and by at most 3.", "separate_reactants": {"about": "The zero of every level is the cluster alone at 1 mol/L, and the etchant together with its waters at 1 mol/L, each in the continuum. Its metal has taken up no more water there, so the other levels include any that it then binds.", "cluster": {"centre": "In2", "centre's_charge": 0.97, "centre's_neighbours": [{"atoms": "In2–Sb5", "group": "SbH₂, which leaves", "length_ang": 2.784, "bond_order": 1.0, "charge": 0.18}, {"atoms": "In2–O1", "group": "OH₂", "length_ang": 2.32, "bond_order": 0.25, "charge": -0.72, "hydrogen_bonds_accepted": 0, "angle_from_the_leaving_atom": 109}, {"atoms": "In2–Cl3", "group": "Cl", "length_ang": 2.46, "bond_order": 0.66, "charge": -0.56, "hydrogen_bonds_accepted": 0, "angle_from_the_leaving_atom": 124}, {"atoms": "In2–Cl4", "group": "Cl", "length_ang": 2.456, "bond_order": 0.66, "charge": -0.56, "hydrogen_bonds_accepted": 0, "angle_from_the_leaving_atom": 125}], "highest_filled_eV": -8.753, "lowest_empty_eV": 0.06, "imaginary_modes_counted_as_real_per_cm": ["52i"]}, "etchant_with_its_waters": {"molecules": "Br₂ + 3 H₂O", "highest_filled_eV": -10.141}}, "mechanism": "oxidation in several steps", "lowest_path_found": [{"point": "the reactants' complex", "molecules": "InSbH₆O₂Cl₂ + Br₂ + 2 H₂O", "free_energy_at_25_C_kJ_per_mol": {"ωB97M-V": 18.8, "PBE0-D3(BJ)": 16.6, "r²SCAN-D4": 12.9, "LC-ωPBE-D3(BJ)": 16.3, "ωB97M-V in C-PCM": 11.7}, "energy_without_thermal_terms_by_ωB97M-V_kJ_per_mol": -48.9, "centre": "In2", "centre's_charge": 0.92, "centre's_neighbours": [{"atoms": "In2–Sb5", "group": "SbH₂, which leaves", "length_ang": 2.785, "bond_order": 0.98, "charge": 0.14}, {"atoms": "In2–O1", "group": "OH₂", "length_ang": 2.456, "bond_order": 0.2, "charge": -0.73, "hydrogen_bonds_accepted": 0, "angle_from_the_leaving_atom": 97}, {"atoms": "In2–Cl3", "group": "Cl", "length_ang": 2.449, "bond_order": 0.68, "charge": -0.54, "hydrogen_bonds_accepted": 0, "angle_from_the_leaving_atom": 132}, {"atoms": "In2–Cl4", "group": "Cl", "length_ang": 2.496, "bond_order": 0.6, "charge": -0.55, "hydrogen_bonds_accepted": 1, "angle_from_the_leaving_atom": 124}, {"atoms": "In2–O8", "group": "OH₂", "length_ang": 2.452, "bond_order": 0.19, "charge": -0.72, "hydrogen_bonds_accepted": 0, "angle_from_the_leaving_atom": 92}]}, {"point": "held point 1", "what": "No lower saddle was found for this part, in which Sb5–Br7 forms and Br6–Br7 breaks. In its place this is the structure relaxed with Sb5–Br7 held apart, from which DFT falls to the bonded side when it's let go.", "force_left_on_that_bond_eV_per_ang": 0.04, "free_energy_at_25_C_kJ_per_mol": {"ωB97M-V": 16.8, "PBE0-D3(BJ)": 14.5, "r²SCAN-D4": 21.6, "LC-ωPBE-D3(BJ)": 9.7, "ωB97M-V in C-PCM": 9.4}, "energy_without_thermal_terms_by_ωB97M-V_kJ_per_mol": -45.4, "note": "By ωB97M-V, with the thermal terms, it lies under a neighbouring minimum, and so is no barrier from that side.", "centre": "In2", "centre's_charge": 0.9, "centre's_neighbours": [{"atoms": "In2–Sb5", "group": "SbH₂, which leaves", "length_ang": 2.783, "bond_order": 1.0, "charge": 0.18}, {"atoms": "In2–O1", "group": "OH₂", "length_ang": 2.235, "bond_order": 0.32, "charge": -0.76, "hydrogen_bonds_accepted": 0, "angle_from_the_leaving_atom": 115}, {"atoms": "In2–Cl3", "group": "Cl", "length_ang": 2.517, "bond_order": 0.57, "charge": -0.54, "hydrogen_bonds_accepted": 2, "angle_from_the_leaving_atom": 118}, {"atoms": "In2–Cl4", "group": "Cl", "length_ang": 2.449, "bond_order": 0.68, "charge": -0.54, "hydrogen_bonds_accepted": 0, "angle_from_the_leaving_atom": 126}], "other_changing_bonds": [{"atoms": "Sb5–Br7", "length_ang": 4.189, "bond_order": 0}]}, {"point": "intermediate 1", "what": "an intermediate with the bond whole, and no new group other than water on the metal, after the oxidant has split", "molecules": "InSbH₈O₃BrCl₂⁺ + Br⁻ + H₂O", "free_energy_at_25_C_kJ_per_mol": {"ωB97M-V": -181.2, "PBE0-D3(BJ)": -170.9, "r²SCAN-D4": -178.3, "LC-ωPBE-D3(BJ)": -198.1, "ωB97M-V in C-PCM": -173.3}, "energy_without_thermal_terms_by_ωB97M-V_kJ_per_mol": -257.5, "centre": "In2", "centre's_charge": 1.22, "centre's_neighbours": [{"atoms": "In2–Sb5", "group": "SbH₂(Br), which leaves", "length_ang": 3.124, "bond_order": 0.39, "charge": 0.75}, {"atoms": "In2–O1", "group": "OH₂", "length_ang": 2.274, "bond_order": 0.27, "charge": -0.72, "hydrogen_bonds_accepted": 0, "angle_from_the_leaving_atom": 81}, {"atoms": "In2–Cl3", "group": "Cl", "length_ang": 2.452, "bond_order": 0.67, "charge": -0.53, "hydrogen_bonds_accepted": 0, "angle_from_the_leaving_atom": 90}, {"atoms": "In2–Cl4", "group": "Cl", "length_ang": 2.442, "bond_order": 0.68, "charge": -0.53, "hydrogen_bonds_accepted": 0, "angle_from_the_leaving_atom": 93}, {"atoms": "In2–O8", "group": "OH₂", "length_ang": 2.268, "bond_order": 0.28, "charge": -0.72, "hydrogen_bonds_accepted": 0, "angle_from_the_leaving_atom": 87}, {"atoms": "In2–O9", "group": "OH₂", "length_ang": 2.213, "bond_order": 0.31, "charge": -0.74, "hydrogen_bonds_accepted": 0, "angle_from_the_leaving_atom": 167}], "imaginary_modes_counted_as_real_per_cm": ["10i"]}, {"point": "saddle 1", "what": "Between the two ends of its descents, In2–Sb5 breaks.", "unstable_mode_per_cm": "23i", "that_mode_mostly_changes": ["In2–Sb5"], "free_energy_at_25_C_kJ_per_mol": {"ωB97M-V": -164.2, "PBE0-D3(BJ)": -153.0, "r²SCAN-D4": -161.6, "LC-ωPBE-D3(BJ)": -176.6, "ωB97M-V in C-PCM": -146.7}, "energy_without_thermal_terms_by_ωB97M-V_kJ_per_mol": -248.3, "centre": "In2", "centre's_charge": 1.27, "centre's_neighbours": [{"atoms": "In2–Sb5", "group": "SbH₂(Br), which leaves", "length_ang": 3.264, "bond_order": 0.3, "charge": 0.7}, {"atoms": "In2–O1", "group": "OH₂", "length_ang": 2.27, "bond_order": 0.28, "charge": -0.72, "hydrogen_bonds_accepted": 0, "angle_from_the_leaving_atom": 80}, {"atoms": "In2–Cl3", "group": "Cl", "length_ang": 2.452, "bond_order": 0.65, "charge": -0.52, "hydrogen_bonds_accepted": 0, "angle_from_the_leaving_atom": 75}, {"atoms": "In2–Cl4", "group": "Cl", "length_ang": 2.433, "bond_order": 0.7, "charge": -0.52, "hydrogen_bonds_accepted": 0, "angle_from_the_leaving_atom": 99}, {"atoms": "In2–O8", "group": "OH₂", "length_ang": 2.239, "bond_order": 0.3, "charge": -0.72, "hydrogen_bonds_accepted": 0, "angle_from_the_leaving_atom": 83}, {"atoms": "In2–O9", "group": "OH₂", "length_ang": 2.211, "bond_order": 0.32, "charge": -0.72, "hydrogen_bonds_accepted": 0, "angle_from_the_leaving_atom": 165}]}, {"point": "the products' complex", "molecules": "InSbH₈O₃Br₂Cl₂ + H₂O", "free_energy_at_25_C_kJ_per_mol": {"ωB97M-V": -229.6, "PBE0-D3(BJ)": -208.9, "r²SCAN-D4": -221.9, "LC-ωPBE-D3(BJ)": -236.3, "ωB97M-V in C-PCM": -236.8}, "energy_without_thermal_terms_by_ωB97M-V_kJ_per_mol": -308.8, "centre": "In2", "centre's_charge": 1.18, "centre's_neighbours": [{"atoms": "In2–Sb5", "group": "SbH₂(Br)(Cl), which leaves", "length_ang": 4.344, "bond_order": 0, "charge": 0.61}, {"atoms": "In2–O1", "group": "OH₂", "length_ang": 2.296, "bond_order": 0.26, "charge": -0.73, "hydrogen_bonds_accepted": 0}, {"atoms": "In2–Cl3", "group": "Cl", "length_ang": 2.46, "bond_order": 0.65, "charge": -0.55, "hydrogen_bonds_accepted": 0}, {"atoms": "In2–Cl4", "group": "Cl(Sb)", "length_ang": 2.521, "bond_order": 0.55, "charge": -0.51, "hydrogen_bonds_accepted": 0}, {"atoms": "In2–Br7", "group": "Br", "length_ang": 2.608, "bond_order": 0.7, "charge": -0.5, "hydrogen_bonds_accepted": 0}, {"atoms": "In2–O8", "group": "OH₂", "length_ang": 2.312, "bond_order": 0.24, "charge": -0.72, "hydrogen_bonds_accepted": 0}, {"atoms": "In2–O10", "group": "OH₂", "length_ang": 2.293, "bond_order": 0.26, "charge": -0.73, "hydrogen_bonds_accepted": 0}]}], "barrier": {"at_25_C_kJ_per_mol": {"ωB97M-V": 18.8, "PBE0-D3(BJ)": 17.9, "r²SCAN-D4": 21.6, "LC-ωPBE-D3(BJ)": 21.5, "ωB97M-V in C-PCM": 26.6}, "range_over_the_methods_kJ_per_mol": 8.7, "that_range_as_percent_of_ωB97M-V's_barrier": 46, "by_ωB97M-V_it_runs": "from the separate reactants to the reactants' complex", "its_parts_by_ωB97M-V_kJ_per_mol": {"energy_in_a_vacuum": -110.2, "the_continuum": 61.3, "zero_point_energy": 8.3, "thermal_enthalpy": 0.2, "minus_T_times_entropy": 59.1}, "the_same_rise_by_the_structures'_B3LYP-D4_kJ_per_mol": 17.8}, "rates": [{"celsius": 25, "barrier_by_ωB97M-V_kJ_per_mol": 18.8, "log10_of_the_rate_per_second_with_1_mol_per_L_of_etchant": {"ωB97M-V": 9.5, "PBE0-D3(BJ)": 9.7, "r²SCAN-D4": 9.0, "LC-ωPBE-D3(BJ)": 9.0, "ωB97M-V in C-PCM": 8.1}}, {"celsius": 80, "barrier_by_ωB97M-V_kJ_per_mol": 30.0, "log10_of_the_rate_per_second_with_1_mol_per_L_of_etchant": {"ωB97M-V": 8.4, "PBE0-D3(BJ)": 8.8, "r²SCAN-D4": 8.0, "LC-ωPBE-D3(BJ)": 8.8, "ωB97M-V in C-PCM": 8.7}}], "another_path": {"mechanism": "oxidation in one step", "points": ["the reactants' complex", {"point": "saddle 2", "what": "Between the two ends of its descents, In2–Br7 forms, Sb5–Br7 forms, In2–Sb5 breaks and Br6–Br7 breaks.", "unstable_mode_per_cm": "96i", "that_mode_mostly_changes": ["In2–Br7"], "free_energy_at_25_C_kJ_per_mol": {"ωB97M-V": 35.7, "PBE0-D3(BJ)": 16.6, "r²SCAN-D4": 5.2, "LC-ωPBE-D3(BJ)": 36.7, "ωB97M-V in C-PCM": 32.6}, "energy_without_thermal_terms_by_ωB97M-V_kJ_per_mol": -30.1, "centre": "In2", "centre's_charge": 0.92, "centre's_neighbours": [{"atoms": "In2–Sb5", "group": "SbH₂, which leaves", "length_ang": 2.821, "bond_order": 0.89, "charge": 0.19}, {"atoms": "In2–O1", "group": "OH₂", "length_ang": 2.324, "bond_order": 0.25, "charge": -0.75, "hydrogen_bonds_accepted": 0, "angle_from_the_leaving_atom": 97}, {"atoms": "In2–Cl3", "group": "Cl", "length_ang": 2.487, "bond_order": 0.6, "charge": -0.55, "hydrogen_bonds_accepted": 1, "angle_from_the_leaving_atom": 111}, {"atoms": "In2–Cl4", "group": "Cl", "length_ang": 2.434, "bond_order": 0.68, "charge": -0.53, "hydrogen_bonds_accepted": 0, "angle_from_the_leaving_atom": 145}, {"atoms": "In2–Br7", "group": "Br(Br)", "length_ang": 3.419, "bond_order": 0.12, "charge": 0.04, "hydrogen_bonds_accepted": 0, "angle_from_the_leaving_atom": 65}, {"atoms": "In2–O10", "group": "OH₂", "length_ang": 2.453, "bond_order": 0.19, "charge": -0.73, "hydrogen_bonds_accepted": 0, "angle_from_the_leaving_atom": 87}], "other_changing_bonds": [{"atoms": "Sb5–Br7", "length_ang": 3.399, "bond_order": 0.14}, {"atoms": "Br6–Br7", "length_ang": 2.488, "bond_order": 0.81}]}, "the products' complex"], "barrier_at_25_C_kJ_per_mol": {"ωB97M-V": 35.7, "PBE0-D3(BJ)": 16.6, "r²SCAN-D4": 12.9, "LC-ωPBE-D3(BJ)": 36.7, "ωB97M-V in C-PCM": 32.6}}, "net_reaction": {"about": "That bond's reaction with the neutral reagent, between separate molecules in the continuum with no explicit water, each at 1 mol/L but for water, which is pure. The path's own products may differ from these, as by taking up water. Against eight measured equilibria, ωB97M-V's net reactions are 28 kJ/mol (109%) too favourable for the four in which HF replaces a borate's OH, and 6 (47%) off on average for the rest.", "smiles": "BrBr + [OH2]->[In]([Cl])([Cl])[SbH2] >> [Br][SbH2] + [OH2]->[In]([Cl])([Cl])[Br]", "free_energy_at_25_C_kJ_per_mol": {"ωB97M-V": -216.4, "PBE0-D3(BJ)": -208.0, "r²SCAN-D4": -214.4, "LC-ωPBE-D3(BJ)": -224.7, "CCSD(T)": -216.2, "ωB97M-V in C-PCM": -205.5}, "energy_without_thermal_terms_by_ωB97M-V_kJ_per_mol": -216.3}, "other_saddles_or_held_points": {"about": "These are the structures' own B3LYP-D4 energies, with no thermal terms, above the reactants' complex. None is on the paths above.", "list": [{"between": ["the products' complex", "an intermediate with the bond whole, and no new group other than water on the metal, after the oxidant has split"], "is_a_saddle": true, "energy_kJ_per_mol": 15.2, "changing_bonds_ang": ["In–Sb 2.86", "In–Br 5.34"]}]}, "starts_in_the_search": 7137, "doubts": ["Some of these results are doubtful; see the notes after them."], "series": ["InCl₂(H₂O) bound to an element of group V, in which what changes is the group that leaves", "InCl₂(H₂O)–SbH₂ with each etchant"], "structures_ang": {"the separate cluster": ["O 0.270 -1.469 0.713", "In 0.158 0.838 0.497", "Cl -1.489 1.176 2.294", "Cl 2.294 1.158 1.666", "Sb -0.308 1.463 -2.175", "H 0.198 -1.806 1.624", "H -0.432 -1.922 0.213", "H -1.553 0.276 -2.203", "H 0.862 0.286 -2.627"], "the reactants' complex": ["O -2.763 -1.692 -1.327", "In -0.532 -0.749 -0.919", "Cl 0.211 -2.087 -2.831", "Cl -1.346 1.374 -1.949", "Sb -0.462 -1.198 1.828", "Br 3.498 -1.418 -0.114", "Br 5.145 -2.953 0.663", "O 1.711 0.240 -0.911", "O 1.674 2.058 0.990", "O -1.024 2.564 1.064", "H -3.394 -1.353 -0.670", "H 2.006 0.649 -1.742", "H -1.323 -2.675 1.636", "H -1.942 -0.333 1.997", "H 1.937 1.635 1.822", "H -3.151 -1.463 -2.189", "H -1.442 1.886 1.619", "H -1.240 2.290 0.150", "H 0.710 2.259 1.095", "H 1.730 0.966 -0.211"], "held point 1": ["O 1.702 0.041 -0.747", "In 0.671 -0.468 1.169", "Cl -1.234 -1.728 0.110", "Cl 2.163 -2.320 1.751", "Sb 0.033 1.706 2.785", "Br -1.493 -4.223 3.788", "Br -1.325 -1.951 4.310", "O 0.427 2.197 -1.632", "O -2.066 1.093 -1.329", "O 1.011 -2.031 -2.340", "H 1.279 0.874 -1.116", "H 1.549 -0.671 -1.426", "H -0.702 2.469 1.432", "H 1.553 2.417 2.417", "H 0.536 2.896 -0.967", "H -0.501 1.874 -1.512", "H -2.620 1.585 -0.703", "H -1.898 0.237 -0.887", "H 0.178 -2.198 -1.861", "H 0.737 -1.799 -3.241"], "intermediate 1": ["O 0.973 0.132 -1.238", "In 0.429 0.939 0.817", "Cl 2.164 2.638 0.478", "Cl -0.223 1.393 3.126", "Sb 2.603 -1.133 1.676", "Br 1.657 -3.519 1.978", "Br -1.094 -2.239 -2.107", "O -1.054 -0.777 0.812", "O -1.235 2.052 -0.127", "O -2.529 0.768 -2.013", "H 0.946 0.818 -1.927", "H 0.397 -0.604 -1.572", "H 3.464 -1.114 3.141", "H 3.898 -1.600 0.680", "H -0.940 -1.413 1.538", "H -1.092 -1.316 -0.021", "H -0.984 2.911 -0.507", "H -1.731 1.552 -0.854", "H -2.185 -0.151 -2.098", "H -3.466 0.664 -1.783"], "saddle 1": ["O -0.919 -0.500 0.961", "In 0.637 1.035 0.349", "Cl 0.687 1.800 2.677", "Cl 2.361 2.483 -0.574", "Sb 2.557 -1.100 1.901", "Br 3.518 -3.288 0.864", "Br -1.457 -0.769 -3.499", "O 0.913 -0.365 -1.376", "O -1.090 2.184 -0.416", "O -2.844 0.231 -0.770", "H -0.592 -1.408 0.838", "H -1.726 -0.413 0.388", "H 1.897 -1.885 3.264", "H 4.013 -0.670 2.678", "H 0.142 -0.467 -2.007", "H 1.121 -1.265 -1.069", "H -0.924 2.694 -1.228", "H -1.869 1.586 -0.606", "H -2.612 -0.131 -1.662", "H -3.813 0.250 -0.713"], "the products' complex": ["O -0.123 -0.241 1.002", "In 0.260 0.918 -0.943", "Cl 0.552 2.682 -2.633", "Cl 2.687 0.287 -0.684", "Sb 2.554 -2.715 -0.309", "Br 2.998 -5.377 -0.228", "Br -0.518 -1.090 -2.413", "O 0.659 2.531 0.666", "O -2.794 0.024 1.369", "O -1.878 1.665 -0.584", "H -1.086 -0.268 1.237", "H 0.687 2.154 1.562", "H 3.006 -2.689 -1.964", "H 4.176 -2.422 0.177", "H -3.134 0.400 2.198", "H 0.182 -1.164 0.995", "H -2.365 1.117 0.083", "H -2.436 1.686 -1.379", "H -3.391 -0.710 1.151", "H -0.036 3.210 0.697"], "saddle 2": ["O 0.724 -1.486 1.215", "In -1.008 -0.580 -0.042", "Cl -2.049 0.423 1.982", "Cl -2.039 -2.782 -0.180", "Sb 0.554 1.325 -1.416", "Br 1.117 -4.132 -3.537", "Br 0.941 -1.858 -2.544", "O 2.397 0.503 1.752", "O 0.501 2.443 2.195", "O -2.933 0.308 -1.277", "H 1.385 -0.766 1.443", "H 0.448 -1.878 2.060", "H 1.949 0.408 -1.814", "H -0.143 1.154 -2.971", "H 1.768 1.254 1.897", "H 2.873 0.727 0.937", "H 0.458 2.986 1.392", "H -2.839 0.128 -2.227", "H -3.789 -0.083 -1.031", "H -0.317 1.907 2.165"]}, "notes_on_the_results": {"doubts": ["For saddle 1: the surface is so flat that the vibrations don't confirm it as a saddle.", "The highest point of the climb is the reactants' complex, and no saddle, so the barrier is only a rough one."]}, "run_times": ["search by a learned potential (OrbMol-v2) plus a model of solvation, 5 runs (11 to 20 atoms): 99 to 983 s each on 16 vCPUs (AMD EPYC, Intel Xeon).", "convergence of saddles, with the descents to their ends, by B3LYP-D4 in C-PCM water, in PySCF, 8 runs (20 atoms): 608 to 6,153 s each on 16 vCPUs (AMD EPYC).", "relaxation of the lowest candidates by B3LYP-D4 in C-PCM water, in PySCF, 9 runs (20 atoms): 308 to 1,084 s each on 16 vCPUs (AMD EPYC, Intel Xeon).", "vibrations by B3LYP-D4 in C-PCM water, in PySCF, 8 runs (20 atoms): 744 to 1,305 s each on 16 vCPUs (AMD EPYC, Intel Xeon).", "def2-TZVPD single points in PySCF, in four functionals in SMD water, and in ωB97M-V also in C-PCM and a vacuum, 12 runs (20 atoms): 415 to 823 s each on 8 vCPUs (AMD EPYC, Intel Xeon).", "search by a learned potential (OrbMol-v2) plus a model of solvation, 4 runs (2 to 9 atoms): 14 to 184 s each on 4 vCPUs (AMD EPYC).", "relaxation of the lowest candidates by B3LYP-D4 in C-PCM water, in PySCF, 5 runs (2 to 11 atoms): 15 to 268 s each on 4 vCPUs (AMD EPYC).", "vibrations by B3LYP-D4 in C-PCM water, in PySCF, 5 runs (2 to 11 atoms): 10 to 253 s each on 4 vCPUs (AMD EPYC).", "def2-TZVPD single points in PySCF, in four functionals in SMD water, and in ωB97M-V also in C-PCM and a vacuum, 5 runs (2 to 11 atoms): 29 to 157 s each on 4 vCPUs (AMD EPYC)."]}